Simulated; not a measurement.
{"formula": "NaLi2BeF6", "space_group": "C2/c", "property": "magnetic ground state among collinear orders", "method": {"name": "r²SCAN", "program": "dft", "known_error": "On insulators without a U in our tests, it told rightly whether a magnet has a net moment or is an antiferromagnet in 124 of 135, missed measured ordered moments by 0.4 μB on average, and gave an order to 9 of 22 that really have none. Its competing phases and elements may have used any of our builds. Put on one zero, their energies agreed within 0.13 meV per atom in nine of ten, but about one magnetic run in fifty ended in another state."}, "notes": ["The moments are spins alone, and a site's is that within a sphere whose radius is about 0.4 of its atom's shortest bond.", "A label such as F2 counts that element's sites, in the structure's order.", "Where the moments lie on non-metals, the gap in r²SCAN can be far narrower than a hybrid functional's."], "caution": "Some of these results are doubtful; see the notes after them.", "structure": {"cell": {"a": 9.144, "b": 10.626, "c": 5.657, "beta": 117.67}, "sites": [["Na", "4e", 0, 0.1098, 0.25], ["Li", "8f", 0.1446, 0.4026, 0.1192], ["Be", "4e", 0, 0.8347, 0.25], ["F", "8f", 0.0829, 0.242, 1.0092], ["F", "8f", 0.1061, 0.4478, 0.4097], ["F", "8f", 0.1265, 0.077, 0.7168]], "relaxed_in": "r²SCAN", "starting_structure": "a calculated one from the Alexandria database"}, "values": {"magnetic_order": "ferromagnetic", "kind_of_order_is_decided_in_this_method": false, "net_moment_μB_per_formula_unit": 1.0, "magnetisation_T": 0.096, "site_moments_μB": {"F2": 0.47}, "list_of_orders": [{"order": "spins opposed in none of the F2–F2 pairs at 2.81 Å and all at 4.81 Å", "energy_meV_per_magnetic_atom": 0.0}, {"order": "parallel spins", "energy_meV_per_magnetic_atom": 0}, {"order": "spins opposed in none of the F2–F2 pairs at 2.81 Å and half at 4.81 Å", "energy_meV_per_magnetic_atom": 0.0}, {"order": "spins opposed in half of the F2–F2 pairs at 2.81 Å and none at 4.81 Å", "energy_meV_per_magnetic_atom": 0.1}]}, "ground_state": {"method": "r²SCAN", "program": "dft", "energy_above_hull_meV_per_atom": 53}, "notes_on_the_results": {"notes": ["By their coarse meshes of k-points, the list's energies can be several meV off.", "The lowest orders that were compared lie within 1 meV per magnetic atom of each other, so in this method the crystal would order only below about 10 K, if at all, unless other pairs of spins couple more strongly.", "The magnetic order is undecided, since the lowest states are too close to rank with confidence. One of them has opposed spins and no net moment, and the values are for another.", "This is the lowest state found from 14 collinear starts. The list's distances and energies, per magnetic atom, are from rougher runs with fewer k-points, on the structure relaxed from parallel spins. The list leaves out further states, from +0.1 up. The atoms that count as magnetic here are 1/3 of the F."]}}